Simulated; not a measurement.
{"formula": "Ca2AlMoO6", "space_group": "P2_1/c", "property": "infrared spectrum", "method": {"name": "r²SCAN+U (U = 2.7 eV on Mo), from the harmonic vibrations at Γ and the Born charges, with those charges from Berry phases, and with the electronic permittivity in HSE06", "program": "dft", "known_error": "In our tests of r²SCAN on 200 measured infrared and Raman lines of 41 crystals, half of the frequencies were within 1.6% and nine in ten within 7%, soft ones worst, but no intensity was compared with a measurement; none of those tests was on a magnet."}, "notes": ["In our tests HSE06's electronic permittivity was 5% below the measured one in MnO, and 7 to 25% below PBEsol+U's in four oxides.", "By symmetry, the optical modes are 12Ag + 12Bg, seen in Raman spectra alone; and 17Au + 16Bu, seen in infrared spectra alone.", "Only a few kinds of bond are examined in naming a mode's motion, so it may also stretch others.", "The lines are at their harmonic, transverse frequencies. Stability away from Γ wasn't calculated. Intensities are areas, averaged over directions and for a mole of the formula as it's written. A relative one has the largest as 100, and is null where symmetry forbids the line. Brackets give the direction of the field that is absorbed. Only the main shares of the kinetic energy are given.", "The remaining notes are on the crystal's structure and ground state.", "The gap in r²SCAN+U may be too narrow, but a U on Mo or W can also open a gap in a crystal that is really a metal.", "r²SCAN+U can choose the wrong magnetic order, or give one to a crystal that really has none.", "A U can give moments to a compound with one d electron that really has none, as it does the metal SrVO₃, and VO₂, whose ions really pair."], "caution": "Some of these results are doubtful; see the notes after them.", "values": {"infrared_active_lines": 33, "strongest_line_cm-1": 334, "its_intensity_km_per_mol": 1421, "total_intensity_km_per_mol": 11834, "highest_polar_longitudinal_frequency_cm-1": 809, "lines": [{"frequency_cm-1": 132, "symmetry": "Au (∥ b)", "relative_intensity": 0, "raman_active": false, "kinetic_energy": "Mo 46%, Ca 32%, O 20%"}, {"frequency_cm-1": 142, "symmetry": "Bu (⊥ b)", "relative_intensity": 5, "raman_active": false, "kinetic_energy": "Mo 48%, Ca 42%"}, {"frequency_cm-1": 148, "symmetry": "Ag", "relative_intensity": null, "raman_active": true, "kinetic_energy": "O 80%, Ca 20%"}, {"frequency_cm-1": 152, "symmetry": "Au (∥ b)", "relative_intensity": 2, "raman_active": false, "kinetic_energy": "Ca 77%, O 16%"}, {"frequency_cm-1": 163, "symmetry": "Ag", "relative_intensity": null, "raman_active": true, "kinetic_energy": "Ca 84%, O 16%"}, {"frequency_cm-1": 168, "symmetry": "Bg", "relative_intensity": null, "raman_active": true, "kinetic_energy": "O 74%, Ca 26%"}, {"frequency_cm-1": 177, "symmetry": "Bg", "relative_intensity": null, "raman_active": true, "kinetic_energy": "Ca 68%, O 32%"}, {"frequency_cm-1": 180, "symmetry": "Bu (⊥ b)", "relative_intensity": 18, "raman_active": false, "kinetic_energy": "Ca 42%, O 41%"}, {"frequency_cm-1": 193, "symmetry": "Au (∥ b)", "relative_intensity": 19, "raman_active": false, "kinetic_energy": "Ca 53%, O 22%"}, {"frequency_cm-1": 195, "symmetry": "Bg", "relative_intensity": null, "raman_active": true, "kinetic_energy": "O 94%"}, {"frequency_cm-1": 207, "symmetry": "Au (∥ b)", "relative_intensity": 17, "raman_active": false, "kinetic_energy": "Mo 64%, O 21%"}, {"frequency_cm-1": 208, "symmetry": "Ag", "relative_intensity": null, "raman_active": true, "kinetic_energy": "Ca 91%"}, {"frequency_cm-1": 211, "symmetry": "Bu (⊥ b)", "relative_intensity": 20, "raman_active": false, "kinetic_energy": "Ca 60%, Mo 21%"}, {"frequency_cm-1": 221, "symmetry": "Bu (⊥ b)", "relative_intensity": 34, "raman_active": false, "kinetic_energy": "Ca 59%, O 30%"}, {"frequency_cm-1": 223, "symmetry": "Bg", "relative_intensity": null, "raman_active": true, "kinetic_energy": "Ca 97%"}, {"frequency_cm-1": 228, "symmetry": "Au (∥ b)", "relative_intensity": 16, "raman_active": false, "kinetic_energy": "Ca 57%, O 20%, Mo 16%"}, {"frequency_cm-1": 249, "symmetry": "Ag", "relative_intensity": null, "raman_active": true, "kinetic_energy": "Ca 84%, O 16%"}, {"frequency_cm-1": 254, "symmetry": "Bg", "relative_intensity": null, "raman_active": true, "kinetic_energy": "Ca 83%, O 17%"}, {"frequency_cm-1": 276, "symmetry": "Au (∥ b)", "relative_intensity": 47, "raman_active": false, "kinetic_energy": "O 58%, Al 20%, Mo 20%"}, {"frequency_cm-1": 276, "symmetry": "Ag", "relative_intensity": null, "raman_active": true, "kinetic_energy": "O 90%"}, {"frequency_cm-1": 289, "symmetry": "Bu (⊥ b)", "relative_intensity": 94, "raman_active": false, "kinetic_energy": "O 58%, Mo 21%, Al 16%"}, {"frequency_cm-1": 290, "symmetry": "Au (∥ b)", "relative_intensity": 2, "raman_active": false, "kinetic_energy": "O 64%, Al 22%"}, {"frequency_cm-1": 297, "symmetry": "Au (∥ b)", "relative_intensity": 36, "raman_active": false, "kinetic_energy": "O 65%, Mo 22%"}, {"frequency_cm-1": 303, "symmetry": "Bu (⊥ b)", "relative_intensity": 18, "raman_active": false, "kinetic_energy": "O 73%"}, {"frequency_cm-1": 316, "symmetry": "Ag", "relative_intensity": null, "raman_active": true, "kinetic_energy": "O 94%"}, {"frequency_cm-1": 326, "symmetry": "Bu (⊥ b)", "relative_intensity": 3, "raman_active": false, "kinetic_energy": "O 56%, Al 18%, Mo 17%"}, {"frequency_cm-1": 334, "symmetry": "Bu (⊥ b)", "relative_intensity": 100, "raman_active": false, "kinetic_energy": "O 49%, Mo 35%"}, {"frequency_cm-1": 339, "symmetry": "Au (∥ b)", "relative_intensity": 3, "raman_active": false, "kinetic_energy": "O 89%"}, {"frequency_cm-1": 346, "symmetry": "Au (∥ b)", "relative_intensity": 22, "raman_active": false, "kinetic_energy": "O 53%, Al 29%"}, {"frequency_cm-1": 347, "symmetry": "Bg", "relative_intensity": null, "raman_active": true, "kinetic_energy": "O 89%"}, {"frequency_cm-1": 348, "symmetry": "Ag", "relative_intensity": null, "raman_active": true, "kinetic_energy": "O 97%"}, {"frequency_cm-1": 360, "symmetry": "Bu (⊥ b)", "relative_intensity": 66, "raman_active": false, "kinetic_energy": "O 81%"}, {"frequency_cm-1": 365, "symmetry": "Bg", "relative_intensity": null, "raman_active": true, "kinetic_energy": "O 94%"}, {"frequency_cm-1": 379, "symmetry": "Au (∥ b)", "relative_intensity": 25, "raman_active": false, "kinetic_energy": "O 59%, Al 22%"}, {"frequency_cm-1": 386, "symmetry": "Bu (⊥ b)", "relative_intensity": 0, "raman_active": false, "kinetic_energy": "O 72%, Al 18%"}, {"frequency_cm-1": 413, "symmetry": "Au (∥ b)", "relative_intensity": 25, "raman_active": false, "kinetic_energy": "Al 57%, O 31%", "motion": "stretches Al–O"}, {"frequency_cm-1": 427, "symmetry": "Bu (⊥ b)", "relative_intensity": 11, "raman_active": false, "kinetic_energy": "O 49%, Al 36%"}, {"frequency_cm-1": 439, "symmetry": "Bg", "relative_intensity": null, "raman_active": true, "kinetic_energy": "O 99%"}, {"frequency_cm-1": 450, "symmetry": "Bu (⊥ b)", "relative_intensity": 40, "raman_active": false, "kinetic_energy": "Al 74%", "motion": "stretches Al–O"}, {"frequency_cm-1": 450, "symmetry": "Ag", "relative_intensity": null, "raman_active": true, "kinetic_energy": "O 100%"}, {"frequency_cm-1": 463, "symmetry": "Ag", "relative_intensity": null, "raman_active": true, "kinetic_energy": "O 100%"}, {"frequency_cm-1": 484, "symmetry": "Bg", "relative_intensity": null, "raman_active": true, "kinetic_energy": "O 99%"}, {"frequency_cm-1": 491, "symmetry": "Bu (⊥ b)", "relative_intensity": 4, "raman_active": false, "kinetic_energy": "Al 65%, O 19%", "motion": "stretches Al–O"}, {"frequency_cm-1": 494, "symmetry": "Au (∥ b)", "relative_intensity": 5, "raman_active": false, "kinetic_energy": "Al 57%, O 28%", "motion": "stretches Al–O"}, {"frequency_cm-1": 526, "symmetry": "Au (∥ b)", "relative_intensity": 0, "raman_active": false, "kinetic_energy": "O 57%, Al 39%", "motion": "stretches Al–O"}, {"frequency_cm-1": 562, "symmetry": "Bg", "relative_intensity": null, "raman_active": true, "kinetic_energy": "O 100%", "motion": "stretches Mo–O and Al–O"}, {"frequency_cm-1": 562, "symmetry": "Ag", "relative_intensity": null, "raman_active": true, "kinetic_energy": "O 100%", "motion": "stretches Mo–O and Al–O"}, {"frequency_cm-1": 581, "symmetry": "Ag", "relative_intensity": null, "raman_active": true, "kinetic_energy": "O 100%", "motion": "stretches Mo–O and Al–O"}, {"frequency_cm-1": 620, "symmetry": "Bu (⊥ b)", "relative_intensity": 50, "raman_active": false, "kinetic_energy": "O 94%", "motion": "stretches Mo–O"}, {"frequency_cm-1": 629, "symmetry": "Au (∥ b)", "relative_intensity": 54, "raman_active": false, "kinetic_energy": "O 94%", "motion": "stretches Mo–O and Al–O"}, {"frequency_cm-1": 632, "symmetry": "Bu (⊥ b)", "relative_intensity": 24, "raman_active": false, "kinetic_energy": "O 91%", "motion": "stretches Mo–O"}, {"frequency_cm-1": 636, "symmetry": "Au (∥ b)", "relative_intensity": 1, "raman_active": false, "kinetic_energy": "O 85%", "motion": "stretches Mo–O"}, {"frequency_cm-1": 647, "symmetry": "Bu (⊥ b)", "relative_intensity": 52, "raman_active": false, "kinetic_energy": "O 92%", "motion": "stretches Mo–O"}, {"frequency_cm-1": 649, "symmetry": "Au (∥ b)", "relative_intensity": 19, "raman_active": false, "kinetic_energy": "O 86%", "motion": "stretches Mo–O"}, {"frequency_cm-1": 725, "symmetry": "Bg", "relative_intensity": null, "raman_active": true, "kinetic_energy": "O 98%", "motion": "stretches Mo–O and Al–O"}, {"frequency_cm-1": 796, "symmetry": "Bg", "relative_intensity": null, "raman_active": true, "kinetic_energy": "O 100%", "motion": "stretches Mo–O and Al–O"}, {"frequency_cm-1": 826, "symmetry": "Ag", "relative_intensity": null, "raman_active": true, "kinetic_energy": "O 100%", "motion": "stretches Mo–O and Al–O"}]}, "structure": {"cell": {"a": 5.328, "b": 5.372, "c": 9.264, "beta": 124.63}, "sites": [["Ca", "4e", 0.2402, 0.0378, 0.7467], ["Al", "2a", 0, 0, 0], ["Mo", "2d", 0.5, 0, 0.5], ["O", "4e", 0.1635, 0.2191, 0.4603], ["O", "4e", 0.2566, 0.7148, 0.4651], ["O", "4e", 0.3144, 0.0164, 0.2427]], "relaxed_in": "r²SCAN+U (U = 2.7 eV on Mo)", "starting_structure": "a calculated one from the Alexandria database"}, "ground_state": {"method": "r²SCAN+U", "program": "dft", "energy_above_hull_meV_per_atom": 8, "magnetic_order": "ferromagnetic"}, "notes_on_the_results": {"notes": ["The second strongest line, at 289 cm⁻¹, is 94% as strong as the strongest, so a small error could make them change places.", "The Born charges, as means over directions and each element's atoms, are 2.48 for Ca, 4.08 for Al, 6.02 for Mo and −2.51 for O. A line's dipole needn't follow from the mean Born charges, since their principal values run from −4.21 to −1.74 for O."]}, "run_times": {"this_property": ["r²SCAN+U finite-difference Γ-point phonons with their ground state (20 atoms, 96 k-points, spin-polarised): 4.7 min on 16 vCPUs (AMD EPYC).", "r²SCAN+U single point with Berry-phase polarisation, 31 runs (20 atoms, 245 k-points, spin-polarised): 12 s to 1.9 min each on 16 vCPUs, summing to 34 min.", "HSE06 single point (20 atoms, 36 k-points, spin-polarised): 2.3 min on 16 vCPUs (AMD EPYC).", "HSE06 DFPT permittivity and Born charges with their ground state (20 atoms, 36 k-points, further k-points of its own for the field's response, spin-polarised): 7.9 min on 32 vCPUs (Intel Xeon).", "Together these used 15 vCPU-hours."]}}